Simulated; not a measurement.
{"formula": "CaP3O9", "space_group": "C222_1", "property": "orbital make-up of the electronic states", "method": {"name": "r²SCAN, with Löwdin's projections of the states", "program": "our DFT code", "known_error": "In our tests on 61 crystals, our DFT code and VASP agreed within 0.05 eV on a centre and 1 point on a share nine times in ten, but another choice of orbitals often changes a share by 10 to 60% of itself, and typically moves a centre by 0.1 eV, or by 0.3 for an early metal's d and 0.7 for a metal's p."}, "notes": ["Our DFT code projects the states on free atoms' orbitals, made orthogonal by Löwdin's method, and our own script averages over energy, so counts and shares are approximate.", "A shell's centre is the mean energy of the middle 80% of its filled states, over all its element's atoms, and its marks are the means around their 10% and 90% points. Its count includes its share of the bonds, so a formally empty shell has one too.", "Energies are from the valence-band top, and states are counted down to −12 eV. A shell may have gaps between its marks, so its centre is a mean and needn't be a level. Weight in a distant band can pull a mark far out, and the centre too.", "The shares of the highest filled and the lowest empty state are means over any states that are degenerate with them. Those within 0.3 eV can differ, since a flatter band nearby can outweigh that state.", "The rest of the states lies in shells that aren't named, such as most elements' outer s, or in no orbital, as between the atoms. Most metals' empty p shells aren't projected on, so their neighbours' counts and shares take in part of that weight.", "The empty d shell of Ca is projected on for the shares, and not for the counts.", "The d shell of Ca is wide enough to take in part of the neighbours' states, so its weight in the filled states can be too high.", "The remaining notes are on the crystal's structure and ground state.", "By the formula's charges, its anions' p bands have holes, which r²SCAN tends to spread too far. A real crystal would probably trap those, on single anions or between two, and so have a wider gap.", "r²SCAN can choose the wrong magnetic order, or give one to a crystal that really has none."], "caution": "Some of these results are doubtful; see the notes after them.", "values": {"filled_shells": {"P 3p": {"electrons_per_atom": 1.1, "centre_eV": -5.55, "lower_mark_eV": -10.1, "upper_mark_eV": -1.6}, "O 2p": {"electrons_per_atom": 5.0, "centre_eV": -2.7, "lower_mark_eV": -7.0, "upper_mark_eV": -0.4}}, "shares_within_0.3_eV_of_the_valence_band_top_percent": {"O 2p": 97, "P 3p": 1, "Ca 3d": 1, "the rest": 2}, "shares_within_0.3_eV_of_the_conduction_band_bottom_percent": {"O 2p": 97, "P 3p": 1, "the rest": 2}, "shares_of_the_highest_filled_state_percent": {"O 2p": 97, "P 3p": 1, "the rest": 2}, "shares_of_the_lowest_empty_state_percent": {"O 2p": 97, "P 3p": 1, "the rest": 2}, "other_spins_edge_below_the_valence_band_top_eV": 0.05, "other_spins_edge_above_the_conduction_band_bottom_eV": 6.33, "top_and_bottom_have_opposite_spins": false}, "structure": {"cell": {"a": 8.605, "b": 11.116, "c": 7.277}, "sites": [["Ca", "4a", 0.1097, 0, 0], ["P", "4a", 0.7557, 0, 0], ["P", "8c", 0.0089, 0.3319, 0.4539], ["O", "4b", 0, 0.3821, 0.25], ["O", "8c", 0.0069, 0.1998, 0.0354], ["O", "8c", 0.1382, 0.3919, 0.9548], ["O", "8c", 0.1538, 0.3849, 0.5375], ["O", "8c", 0.1544, 0.0215, 0.6712]], "relaxed_in": "r²SCAN", "starting_structure": "a calculated one from the Alexandria database"}, "ground_state": {"method": "r²SCAN", "program": "our DFT code", "energy_above_hull_meV_per_atom": 89, "magnetic_order": "ferromagnetic", "kind_of_order_is_decided_in_this_method": false}, "notes_on_the_results": {"notes": ["What a shell has below the lowest energy that is counted, as in the 2s bands of N, O and F, is left out, so its count can be short. That limit may run through a band here, so the marks and centres of P 3p may depend on it.", "The remaining notes are on the crystal's structure and ground state.", "The magnetic order is undecided, since the lowest states are too close to rank with confidence."]}, "run_times": {"this_property": ["Our DFT code, r²SCAN single point with density of states, 2 runs (26 atoms, 100 k-points, 8×8×8 k-mesh for the density of states, spin-polarised): 91 s to 2.4 min each on 16 vCPUs (AMD EPYC).", "Of these, the runs added for the analysis of the shells (methods run: r²SCAN) used 24 vCPU-minutes.", "Of these, the runs added for the analysis of the band edges (methods run: r²SCAN) used 38 vCPU-minutes.", "A calculation may also rest on runs that weren't added for it."]}}